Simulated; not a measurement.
{"step": "Al(CH3CH(CH2)CH3)2F* → Al(CH3CH(CH2)CH3)F* + CH3CH(CH2)CH3*", "abbreviations": {"CH3CH(CH2)CH3": "isobutyl, C4H9"}, "face": "Al₃Ti(110)", "about": "Part of a network of reactions for the thermal atomic layer deposition of Al3Ti on itself. The slab was cut from the crystal at rev-vdW-DF2's lattice (a = 3.833, c = 8.610 Å), and is 8.1 Å thick, with its lowest 57% of atoms held and Al outermost. In rev-vdW-DF2 it had the lowest surface energy of 23 endings of 9 low-index faces that aren't polar, each in its smallest cell, at chemical potentials midway between those of the film's equilibria with its two neighbouring solids. In rev-vdW-DF2's tests of this slab with Cl, CO and an adatom, a finer k-mesh than the energies' moved an energy of adsorption by up to 0.03 eV (1.9%), a wider cell (where the site was the same) by 0.007 eV (0.5%), and more held layers by 0.07 eV (4.5%), where the percentages are of those energies' mean size.", "method": "Plane-wave PAW DFT in our DFT code. rev-vdW-DF2 made the structures and vibrations, from starts that learned potentials proposed, and r²SCAN+rVV10, optB88-vdW and RPBE are single points on those structures. optB88-vdW is close kin to rev-vdW-DF2, so their agreement shows little, and RPBE has no dispersion, so it binds large fragments too weakly. A star marks what is adsorbed. Each fragment is alone in its cell on a clean face, where a film that grows is crowded and rough. Energies are electronic, with no zero-point energy unless they say so. The slab is Al88Ti24, with its lowest 64 atoms held, in a cell of 1.87 nm² by 27.5 Å, with a dipole correction. Its k-mesh is 2×2 shifted for structures and 2×2 shifted for energies, which are extrapolated from a Gaussian smearing of 0.2 eV. Each energy had a search for lower electronic states. rev-vdW-DF2's also tested for a magnet, and the other methods have spin only where it found one. Wavenumbers are with the slab held still, so by the reduced mass the stretch of a bond to one of its atoms is too low, by up to about half where that atom is much the lighter. Reactants and products are each at their lowest found, and apart, from runs that aren't among those timed here. Free molecules and solids were relaxed in rev-vdW-DF2 too, in cells and meshes of their own, and each method has one cutoff for them and the slab. Atoms count as bonded within 1.22 times the sum of their covalent radii plus 0.1 Å, and hollows of different stacking aren't told apart.", "search": "The learned potential PET-MAD began 18 scans and 40 guesses with the bonds half made, and refined the lowest, which it also tried at 24 other places. Another learned potential climbed from 32 copies of the lowest tops. DFT tried 2 of the lowest paths, and a lower one may exist. Moves between sites and conformers are taken to be faster than the step. One calculator jumped between all these structures, which is the likely cause of any warning on its trajectory's energy.", "known_errors": ["Against 15 barriers of small molecules on Ru, Rh, Ir and NiAl, derived from measurements (three are those of functionals that match molecular beams, one of them RPBE), the mean absolute error was 0.41 eV (46% of the mean size) in rev-vdW-DF2, 0.50 (55%) in r²SCAN+rVV10, 0.35 (39%) in optB88-vdW and 0.16 (18%) in RPBE. On average rev-vdW-DF2 put the 7 from the gas 0.56 eV (77%) too low, the 5 splittings on the surface 0.29 eV (31%) too low and the 3 recombinations 0.28 eV (22%) too high. In rev-vdW-DF2, 29 differences between them of over 0.2 eV (0.87 on average) were 58% off, and 86% had the right sign. So rev-vdW-DF2 missed our pass mark (0.2 eV and 25%, with differences under 50% off and 85% right in sign). RPBE met it. Trends between faces are barely tested. No measured case had a halogen, a precursor or a large ligand, or was on Mo or a silicide.", "In all 26 whole reactions that were checked against tabulated enthalpies (of metal halides, carbonyls and RuO₄), all four methods put the way from the gaseous precursor to the film too far uphill, by a mean 1.6 to 1.9 eV a molecule (47% to 57% of the mean size). Their spread doesn't show this error, and how it's shared among the steps is unknown.", "A random 162 steps were searched again on PET-MAD alone, about three times as hard and from another seed. In rev-vdW-DF2 its top was over 0.1 eV lower (about 14% of a typical barrier) in 24, and that much higher in 11. Only 10 of the lower ones were converged saddles that lead to the products, and those were at most 0.5 eV lower.", "As a test of the program alone, VASP made r²SCAN+rVV10 single points on the same structures for 1099 steps of smaller fragments without spin. Its barriers differed from our DFT code's by a mean 0.004 eV (0.6% of their mean size), and by at most 0.03."], "outcome": "The top is a saddle that was converged on DFT's forces, with a negative curvature along its mode. DFT relaxations from its two sides gave the structures before and after it. Those could stop at 0.05 eV/Å, so either may be a shelf and no true minimum.", "top_above_the_reactants_eV": {"r²SCAN+rVV10": 0.24, "RPBE": 0.25}, "top_above_the_free_molecule_eV": {"r²SCAN+rVV10": -1.55, "optB88-vdW": -1.4, "RPBE": 0.05, "signs": "differ, but only by RPBE's"}, "reaction_energy_eV": {"rev-vdW-DF2": -0.1, "r²SCAN+rVV10": -0.01, "optB88-vdW": -0.09, "RPBE": -0.35, "range": "0.34 eV, 247% of their mean size (0.09 eV without RPBE)", "signs": "too near zero to tell"}, "rates": {"about": "By transition-state theory, at kT/h over the highest in free energy of the top and the two sides, with no tunnelling, diffusion or count of equivalent paths. Where two fragments meet, a constant is per site, and is to be multiplied by both coverages. The adsorbate's atoms vibrate harmonically on a rigid slab, with imaginary modes and those under 50 cm⁻¹ raised to that, which understates the entropy of what is loosely bound.", "°C": [200, 300, 400], "forward": {"rev-vdW-DF2_zero_point_change_to_the_top_eV": 0.0, "rev-vdW-DF2_prefactor_over_the_top_at_300_°C_per_s": "9.3e+11", "log10_rate_constant_per_s": {"rev-vdW-DF2": [9.5, 10.0, 10.3], "r²SCAN+rVV10": [9.4, 9.9, 10.2], "optB88-vdW": [9.5, 9.9, 10.2], "RPBE": [9.3, 9.8, 10.1], "range": [0.2, 0.2, 0.2], "range_without_RPBE": [0.1, 0.1, 0.1]}}, "backward": {"rev-vdW-DF2_zero_point_change_to_the_top_eV": 0.01, "rev-vdW-DF2_prefactor_over_the_top_at_300_°C_per_s": "2.8e+11", "log10_rate_constant_per_s": {"rev-vdW-DF2": [7.9, 8.5, 8.9], "r²SCAN+rVV10": [8.7, 9.1, 9.5], "optB88-vdW": [7.9, 8.5, 8.9], "RPBE": [4.9, 6.0, 6.8], "range": [3.8, 3.1, 2.7], "range_without_RPBE": [0.8, 0.6, 0.6]}}, "from_the_gas": {"about": "Of an ideal gas that is trapped at every collision, and then either leaves or takes this step, on 15 sites a nm².", "collisions_per_site_and_s_at_10_Pa": [6400.0, 5800.0, 5300.0], "log10_chance_per_collision": {"rev-vdW-DF2": [0.0, 0.0, 0.0], "r²SCAN+rVV10": [0.0, 0.0, 0.0], "optB88-vdW": [0.0, 0.0, 0.0], "RPBE": [-7.9, -7.6, -7.5], "range": [7.9, 7.6, 7.5], "range_without_RPBE": [0.0, 0.0, 0.0]}}}, "in_rev-vdW-DF2": {"apart": {"Al(CH3CH(CH2)CH3)2F*": "Al to 3 Al and 1 Ti; C to 1 Al; F to 1 Al", "Al(CH3CH(CH2)CH3)F*": "Al to 4 Al and 1 Ti; F to 1 Al", "CH3CH(CH2)CH3*": "C to 1 Al"}, "along_the_path": {"before": {"eV_against_the_top_on_the_structures_mesh": -0.11, "parting_Al1–C15_Å": 2.02, "bonded": "Al to 2 Al and 1 Ti; F to 1 Al"}, "top": {"eV_against_the_top_on_the_structures_mesh": 0.0, "parting_Al1–C15_Å": 2.31, "bonded": "Al to 4 Al and 1 Ti; C to 1 Al; F to 1 Al"}, "after": {"eV_against_the_top_on_the_structures_mesh": -0.24, "parting_Al1–C15_Å": 3.34, "bonded": "Al to 4 Al and 1 Ti; C to 1 Al; F to 1 Al"}}, "at_the_top": {"bonds_to_the_slab_Å": {"Al1–Al(s)": [2.69, 2.9, 3.04, 3.14], "Al1–Ti(s)": [2.84], "C15–Al(s)": [2.24], "F28–Al(s)": [1.89]}, "own_bonds_Å": {"Al1–C2": 2.0, "C2–C5": 1.54, "C5–C7": 1.53, "C5–C11": 1.53, "Al1–C15": 2.31, "C15–C18": 1.55, "C18–C20": 1.53, "C18–C24": 1.53, "Al1–F28": 1.88}, "bader_charge_e": -1.04, "bader_charges_e": {"Al1": 1.53, "C2": -0.65, "C5": 0.08, "C7": 0.01, "C11": 0.02, "C15": -0.81, "C18": 0.09, "C20": 0.02, "C24": 0.0, "F28": -0.97}, "work_function_eV": {"clean": 4.31, "with_it": 4.12}, "d_band_centre_of_the_bonded_atoms_when_clean_eV": 1.23, "wavenumbers_cm-1": "17i 41 54 58 72 82 85 107 134 146 163 179 195 218 245 261 272 276 319 322 340 365 377 383 412 426 492 510 606 634 774 807 890 902 929 933 938 941 993 1009 1035 1050 1143 1154 1159 1180 1184 1191 1294 1297 1304 1315 1338 1342 1352 1360 1368 1381 1425 1430 1434 1437 1445 1447 1452 1456 2797 2834 2853 2865 2880 2898 2905 2908 2917 2945 2955 2967 2981 2983 2986 2987 3006 3018"}}, "notes": ["Whatever has over nine atoms other than H is in a wider cell than the rest. Each energy is taken against its own cell's clean slab.", "No barrier was sought between the gas and its adsorbed state."], "run_times": ["a search for a fragment's poses with the learned potential PET-MAD (140 atoms): 1,331 s on 16 vCPUs (AMD EPYC).", "a search for a step's saddles with the learned potential PET-MAD (140 atoms): 2,461 s on 16 vCPUs (AMD EPYC).", "rev-vdW-DF2 search for a saddle and its ends in our DFT code, with the learned potential PET-MAD choosing the steps, 2 runs (140 atoms): 475 to 2,621 s each on 16 vCPUs (AMD EPYC, Intel Xeon).", "rev-vdW-DF2 relaxation of a slab in our DFT code (112 atoms): 39 s on 16 vCPUs (AMD EPYC).", "rev-vdW-DF2 single point on a slab in our DFT code, with a search for lower electronic states, 3 runs (112 to 140 atoms): 21 to 565 s each on 16 vCPUs (AMD EPYC, Intel Xeon).", "r²SCAN+rVV10 single point on a slab in our DFT code, with a search for lower electronic states, 2 runs (112 to 140 atoms): 121 to 132 s each on 16 vCPUs (AMD EPYC).", "optB88-vdW single point on a slab in our DFT code, with a search for lower electronic states, 2 runs (112 to 140 atoms): 41 to 42 s each on 16 vCPUs (AMD EPYC).", "RPBE single point on a slab in our DFT code, with a search for lower electronic states, 2 runs (112 to 140 atoms): 27 to 138 s each on 16 vCPUs (AMD EPYC, Intel Xeon).", "searches for saddles and their ends with a learned potential, and not DFT (140 atoms): 31 s on one shared H100.", "rev-vdW-DF2 force constants of an adsorbate by finite differences in our DFT code, 5 runs (140 atoms): 732 to 1,870 s each on 16 vCPUs (AMD EPYC, Intel Xeon)."]}